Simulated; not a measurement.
{"formula": "Ag2Al2TeS3", "space_group": "C2", "property": "point defect", "of": {"defect": "Ag vacancy"}, "method": {"name": "DD-RSH-CAM supercell at one k-point, with the atoms held where r²SCAN left them after a search in PBEsol, and corrected for its size", "program": "VASP 6.6.1, with our DFT code for the band gap and the permittivities, and pydefect 0.10.1 for the correction"}, "notes": ["Charges from +1 to −1 were calculated, in a supercell of 48 atoms whose images lie 10.7 Å apart. There, at one mean-value k-point, away from Γ, VASP relaxed six defect structures with PBEsol, and then, with r²SCAN, the best at each charge that the defect held. A relaxation stops, often at its first step in the second functional, once it is predicted to gain under 4 meV more in the first or 8 meV in the second, and that gain is counted. One that runs out of steps may have up to 50 meV left. The size correction (after Kumagai and Oba) uses a static permittivity of 8.0 to 8.7 by axis.", "The remaining notes are on the crystal's structure and ground state.", "r²SCAN puts Cu's and Ag's filled d levels too high, so such a compound's gap is typically 0.6 to 1.1 eV too narrow, and can close."], "values": {"host_band_gap_eV": 3.11, "stable_charges": [0, -1], "further_charges_may_be_stable": true, "transition_levels": [{"charges": "0/-1", "above_valence_band_eV": 0.59, "below_conduction_band_eV": 2.52}]}, "structure": {"cell": {"a": 12.043, "b": 5.796, "c": 6.028, "beta": 117.45}, "sites": [["Ag", "4c", 0.1412, 0, 0.8708], ["Al", "4c", 0.1313, 0.544, 0.3967], ["Te", "2a", 0, 0.3008, 0], ["S", "2b", 0, 0.7446, 0.5], ["S", "4c", 0.2496, 0.2874, 0.6989]], "relaxed_in": "r²SCAN", "starting_structure": "a calculated one from the Open Quantum Materials Database"}, "ground_state": {"method": "r²SCAN", "program": "our DFT code", "energy_above_hull_meV_per_atom": 49, "magnetic_order": "none"}, "notes_on_the_results": {"notes": ["VASP then ran DD-RSH-CAM on two of the defect's structures and on the perfect cell, with the atoms held. Those are the states that were stable in r²SCAN or might become so, and the hybrid hasn't tested any other charge. The valence-band top is the perfect cell's highest level, moved by r²SCAN's step from its k-point to the true top, and the gap of 3.1 eV is DD-RSH-CAM's by our DFT code. These values leave out spin–orbit coupling, which narrows the ground state's gap by 0.05 eV. DD-RSH-CAM's share of exact exchange falls from 100% at short range to 17% at long range, which is the inverse of the crystal's electronic permittivity, and is half way between at 0.4 Å.", "As the Fermi level rises through the gap, the defect's charge goes from 0 to −1. (0/−1) lies 0.59 eV above the valence-band top and 2.52 eV below the conduction-band bottom. No positive state was found to be stable in the gap (but no starting structure put a second hole into the first one's distortion).", "Counting from the valence-band top, the study from r²SCAN's energies, in HSE06's gap of 2.6 eV, has (0/−1) at 0.55 eV. That puts (0/−1) 2.05 eV below HSE06's conduction-band bottom. That study's energy at a charge of 0 isn't plain r²SCAN's, whose self-interaction tends to spread a carrier. The trapped hole's energy is taken from its orbital, as calculated in the same structure without that carrier.", "At a charge of −1, its 3 nearest S (at first 2.56 to 2.61 Å away) move about 0.05 Å inwards, and its nearest Te (at first 2.79 Å away) moves about 0.3 Å inwards. At a charge of 0, with one unpaired electron and 65% of the atoms' spin on one Te, its 3 nearest S (at first 2.56 to 2.61 Å away) move about 0.1 Å inwards, and its nearest Te (at first 2.79 Å away) moves about 0.15 Å inwards.", "With self-interaction taken out, the study in r²SCAN traps a hole 0.55 eV from the valence-band top, at a charge of 0. Methods can differ by half an eV or more on such a carrier, even on one structure."], "on_the_method": {"known_error": "This sort of defect wasn't checked systematically, but donors' levels deeper than 0.1 eV were 0.4 eV from measured ones on average, and anion vacancies' 0.2 eV."}}, "run_times": {"this_property": ["Our DFT code, r²SCAN DFPT permittivity and Born charges with their ground state (8 atoms, 96 k-points, further k-points of its own for the field's response): 26 s on 16 vCPUs (AMD EPYC).", "Our DFT code, RPA@r²SCAN dielectric matrix at one q-point with its ground state (8 atoms, 4 k-points, 779 empty bands, 150 eV screening cutoff): 12 s on 16 vCPUs (AMD EPYC).", "Our DFT code, DD-RSH-CAM single point (8 atoms, 60 k-points): 46 s on 16 vCPUs (AMD EPYC).", "Our DFT code, DD-RSH-CAM's screened stand-in single point with band energies (8 atoms, 60 k-points, bands at 3 k-points): 65 s on 16 vCPUs (AMD EPYC).", "Our DFT code, r²SCAN single point (8 atoms, 60 k-points): 9 s on 4 vCPUs (AMD EPYC).", "Our DFT code, HSE06 single point with band energies (8 atoms, 60 k-points, bands at 3 k-points): 64 s on 16 vCPUs (AMD EPYC).", "Our DFT code, r²SCAN single point with band energies (8 atoms, 5×5×5 k-mesh, bands at 4 k-points): 18 s on 4 vCPUs (AMD EPYC).", "Our DFT code, r²SCAN DFPT Γ-point phonons, permittivity and Born charges with their ground state (8 atoms, 96 k-points, further k-points of its own for the field's response): 30 s on 16 vCPUs (AMD EPYC).", "pydefect, finite-size charge corrections, 10 runs: 2 to 3 s each on 4 vCPUs (AMD EPYC), summing to 22 s.", "Its runs, timed or not, include those on the perfect crystal, and the semilocal search for the defect's structures."]}}